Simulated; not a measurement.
{"formula": "Mg4Cu3", "space_group": "P6/mmm", "property": "relaxed structure and formation energy", "method": {"name": "r²SCAN", "program": "dft", "known_error": "On alloys and other crystals with few anions or none in our tests, it missed measured formation enthalpies by 0.05 eV per atom and volumes by 1.5% on average. Its competing phases and elements may have used any of our builds. Put on one zero, their energies agreed within 0.13 meV per atom in nine of ten, but about one magnetic run in fifty ended in another state."}, "notes": ["A learned potential took the relaxation's first steps, and DFT finished it. No distortion of lower symmetry was looked for, except any that an order of spins or orbitals brings, so the crystal may be unstable against one.", "The hull is built from a list of measured and predicted phases of these elements, in the same method. Most of those were relaxed by a learned potential and then loosely by DFT, which in a few left the potential's cell as it was.", "In our tests the cohesive energies of 22 transition metals missed by 0.4 eV per atom on average, and a compound carries its elements' errors in proportion.", "The states at the Fermi level are averaged over about 0.1 eV.", "A label such as Mg1 counts that element's sites, in the structure's order.", "The formation energy is relative to hcp Mg and fcc Cu.", "Our list of phases has no other structure of this formula, so none was compared."], "structure": {"cell": {"a": 5.002, "c": 5.297}, "sites": [["Mg", "2c", "1/3", "2/3", 0], ["Mg", "2e", 0, 0, 0.2551], ["Cu", "3g", 0.5, 0, 0.5]], "relaxed_in": "r²SCAN", "before_relaxation": {"source": "a calculated one from the Alexandria database", "space_group": "P6/mmm", "cell": {"a": 5.074, "c": 5.262}, "sites": [["Mg", "2c", "1/3", "2/3", 0], ["Mg", "2e", 0, 0, 0.2544], ["Cu", "3g", 0.5, 0, 0.5]]}}, "values": {"formation_energy_eV_per_atom": -0.034, "energy_above_hull_meV_per_atom": 70, "cohesive_energy_eV_per_atom": 2.68, "band_gap_eV": 0.0, "states_at_fermi_level_per_eV_per_atom": 0.34, "unenhanced_sommerfeld_coefficient_mJ_per_K2_per_mol_of_atoms": 0.79, "density_g_per_cm3": 4.16, "volume_Å3_per_atom": 16.4, "magnetic_order": "none", "dimensions_of_bonding": 3, "is_polar": false, "nearest_neighbours_Å": {"Cu–Cu": 2.5, "Mg–Mg": 2.59}, "neighbours": {"Mg1": "9 Mg (3 at 2.89 and 6 at 3.19 Å) and 6 Cu at 3.02 Å", "Mg2": "8 Mg (1 at 2.59, 1 at 2.70 and 6 at 3.19 Å) and 6 Cu at 2.82 Å", "Cu": "4 Cu at 2.50 Å and 8 Mg (4 at 2.82 and 4 at 3.02 Å) [icosahedron]"}, "lowest_mixture_of_other_formulas": [{"formula": "Mg2Cu", "space_group": "Fddd", "share_of_atoms": 0.714, "formation_energy_eV_per_atom": -0.095, "structure_is_from": "the Materials Project"}, {"formula": "MgCu2", "space_group": "Fd-3m", "share_of_atoms": 0.286, "formation_energy_eV_per_atom": -0.126, "structure_is_from": "the Materials Project"}], "energy_above_that_mixture_meV_per_atom": 70}, "notes_on_the_results": {"notes": ["No lower state came from starting with parallel spins."]}, "run_times": {"relaxation_and_ground_state": ["The learned potential PET-MAD, first guess at the structure, which DFT may not use (7 atoms): 13 s on 4 vCPUs (AMD EPYC).", "r²SCAN single point, 5 runs (7 atoms): from 7 s (7×7×7 k-mesh, spin-polarised, light settings) to 10 s (10×10×10 k-mesh) on 4 vCPUs, summing to 40 s.", "r²SCAN relaxation (7 atoms, 448 k-points, 6 steps): 14 s on 4 vCPUs (AMD EPYC).", "r²SCAN relaxation (7 atoms, 10×10×10 k-mesh, 4 steps): 5 s on 16 vCPUs (Intel Xeon).", "r²SCAN single point with band energies (7 atoms, 8×8×8 k-mesh, bands at 171 k-points): 8 s on 4 vCPUs (AMD EPYC).", "Together these used 6.3 vCPU-minutes."]}}